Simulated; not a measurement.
{"formula": "Ag2C2O5", "space_group": "P1", "property": "electric field gradients and quadrupole couplings", "method": {"name": "r²SCAN", "program": "dft", "known_error": "In our tests on 74 crystals, 83 quadrupole couplings of various elements lay typically 10% from the measured ones, and within 25% four times in five, though small ones can be far off."}, "notes": ["The gradients are for atoms at rest. Vzz is the tensor's principal value of largest size. A coupling is the size of eQVzz/h, for the isotope's tabulated quadrupole moment Q (Stone, IAEA, INDC(NDS)-0833, 2021). A site's number counts its element's sites in the structure's order.", "The remaining notes are on the crystal's structure and ground state.", "r²SCAN puts Cu's and Ag's filled d levels too high, so such a compound's gap is typically 0.8 to 1.5 eV too narrow, and can close."], "caution": "Some of these results are doubtful; see the notes after them.", "structure": {"cell": {"a": 3.791, "b": 5.283, "c": 5.696, "alpha": 75.92, "beta": 96.84, "gamma": 88.52}, "sites": [["Ag", "1a", 0, 0, 0], ["Ag", "1a", 0.2675, 0.2363, 0.3981], ["C", "1a", 0.3865, 0.5091, 0.8612], ["C", "1a", 0.6874, 0.7071, 0.5007], ["O", "1a", 0.217, 0.5777, 1.0126], ["O", "1a", 0.4921, 0.7223, 0.6932], ["O", "1a", 0.453, 0.2805, 0.8475], ["O", "1a", 0.7106, 0.9319, 0.3659], ["O", "1a", 0.8074, 0.4953, 0.4831]], "relaxed_in": "r²SCAN", "starting_structure": "a calculated one from the Alexandria database"}, "values": {"sites": {"Ag1": {"Vzz_1e21_V_per_m2": 9.07, "asymmetry": 0.19}, "Ag2": {"Vzz_1e21_V_per_m2": -6.71, "asymmetry": 0.46}, "C1": {"Vzz_1e21_V_per_m2": -2.73, "asymmetry": 0.6}, "C2": {"Vzz_1e21_V_per_m2": -2.74, "asymmetry": 0.49}, "O1": {"Vzz_1e21_V_per_m2": 10.7, "asymmetry": 0.96, "Vzz_axis": "towards a neighbouring C", "isotope": "17O", "quadrupole_coupling_size_MHz": 6.63, "highest_NQR_line_MHz": 1.77}, "O2": {"Vzz_1e21_V_per_m2": 16.0, "asymmetry": 0.26, "Vzz_axis": "at 27° to its shortest bond (to C)", "isotope": "17O", "quadrupole_coupling_size_MHz": 9.92, "highest_NQR_line_MHz": 2.94}, "O3": {"Vzz_1e21_V_per_m2": -12.7, "asymmetry": 0.79, "Vzz_axis": "at 85° to its shortest bond (to C)", "isotope": "17O", "quadrupole_coupling_size_MHz": 7.83, "highest_NQR_line_MHz": 2.14}, "O4": {"Vzz_1e21_V_per_m2": 11.0, "asymmetry": 0.92, "Vzz_axis": "towards a neighbouring C", "isotope": "17O", "quadrupole_coupling_size_MHz": 6.8, "highest_NQR_line_MHz": 1.82}, "O5": {"Vzz_1e21_V_per_m2": -14.2, "asymmetry": 0.56, "Vzz_axis": "at 86° to its shortest bond (to C)", "isotope": "17O", "quadrupole_coupling_size_MHz": 8.79, "highest_NQR_line_MHz": 2.5}}}, "ground_state": {"method": "r²SCAN", "program": "dft", "energy_above_hull_meV_per_atom": 80, "magnetic_order": "none"}, "notes_on_the_results": {"notes": ["By Löwdin's projections, O2's p orbital along the axis of Vzz holds 1.28 electrons, and the two across it 1.72 each on average; O3's p orbital along the axis of Vzz holds 1.81 electrons, and the two across it 1.53 each on average; O5's p orbital along the axis of Vzz holds 1.82 electrons, and the two across it 1.52 each on average. These counts move charge from anions to cations, so they compare only between sites with like neighbours, and to about 0.03 electron. In our tests such counts followed large changes of a gradient, but not always those of about 10%.", "Where the asymmetry is near 1, Vzz's sign and axis say little.", "The remaining notes are on the crystal's structure and ground state.", "The crystal's relaxation moved far from the starting structure."]}, "run_times": {"this_property": ["r²SCAN single point with electric field gradients (9 atoms, 350 k-points): 9 s on 16 vCPUs (AMD EPYC).", "r²SCAN single point (9 atoms, 350 k-points): 12 s on 16 vCPUs (AMD EPYC).", "Together these used 5.6 vCPU-minutes."]}}